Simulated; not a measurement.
{"formula": "LaCu3Ni4O12", "space_group": "Im-3", "property": "magnetic ground state among collinear orders", "method": {"name": "r²SCAN+U (U = 3 eV on Cu and 2.4 eV on Ni)", "program": "dft", "known_error": "On oxides and halides with a U in our tests, it told rightly whether a magnet has a net moment or is an antiferromagnet in 158 of 184, missed measured ordered moments by 0.3 μB on average, and gave an order to 10 of 11 that really have none. Its competing phases and elements may have used any of our builds. Put on one zero, their energies agreed within 0.13 meV per atom in nine of ten, but about one magnetic run in fifty ended in another state."}, "notes": ["The moments are spins alone, and a site's is that within a sphere whose radius is about 0.4 of its atom's shortest bond.", "The polarisation is averaged over about 0.1 eV."], "caution": "Some of these results are doubtful; see the notes after them.", "values": {"magnetic_order": "ferromagnetic", "kind_of_order_is_decided_in_this_method": true, "net_moment_μB_per_formula_unit": 4.0, "magnetisation_T": 0.24, "site_moments_μB": {"Cu": 0.11, "Ni": 1.16, "O": -0.09}, "spin_polarisation_at_fermi_level_percent": 100, "whole_band_gap_of_the_insulating_spin_eV": 1.42, "list_of_orders": [{"order": "parallel spins", "energy_meV_per_magnetic_atom": 0}, {"order": "spins opposed in 1/6 of the Ni–Ni pairs at 3.63 Å and 1/3 at 5.13 Å", "energy_meV_per_magnetic_atom": 39}, {"order": "spins opposed in 1/3 of the Ni–Ni pairs at 3.63 Å and half at 5.13 Å", "energy_meV_per_magnetic_atom": 76}, {"order": "spins opposed in 1/3 of the Ni–Ni pairs at 3.63 Å and 2/3 at 5.13 Å", "energy_meV_per_magnetic_atom": 108}, {"order": "spins opposed in all of the Ni–Ni pairs at 3.63 Å and none at 5.13 Å", "energy_meV_per_magnetic_atom": 342}]}, "structure": {"cell": {"a": 7.254}, "sites": [["La", "2a", 0, 0, 0], ["Cu", "6b", 0, 0.5, 0.5], ["Ni", "8c", 0.25, 0.25, 0.25], ["O", "24g", 0, 0.1744, 0.3119]], "relaxed_in": "r²SCAN+U (U = 3 eV on Cu and 2.4 eV on Ni)", "starting_structure": "a calculated one from the Alexandria database"}, "ground_state": {"method": "r²SCAN+U", "program": "dft", "energy_above_hull_meV_per_atom": 25}, "notes_on_the_results": {"notes": ["By their coarse meshes of k-points, the list's energies can be several meV off.", "This is the lowest state found from 12 collinear starts. The list's distances and energies, per Ni, are from rougher runs with fewer k-points, on the structure relaxed from parallel spins. With the two compared states relaxed and with the full k-points, the best other state of short period (spins opposed in 1/3 of the pairs at 3.63 Å and 2/3 at 5.13 Å) lies 108 meV per Ni higher. An order that turns over less often, as with two layers up and two down, or unevenly, as with one spin in four, lies closer to parallel spins, at +38 meV per Ni with the full k-points, but isn't counted as the best other state. At least one more order whose period is longer than the shortest in its direction lies closer too, and isn't counted either. The list leaves out further states, from +178 up.", "The Ni ions lie on a symmetry axis and, by a rough count from the net moment, may have their d level partly filled, and no run started from a Jahn–Teller distortion that alternates from ion to ion. So r²SCAN+U could have missed a gap that needs such a distortion, or an order of the orbitals or charges.", "The electrons with a U may settle in several states, and this is the lowest that a search found in this cell.", "It is a half-metal, with its gap in the minority spin.", "The crystal comes out as a metal with its U, which suits insulators: a U favours moments, and an order of charges or orbitals that would open a gap can be missed."]}}